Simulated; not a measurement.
{"formula": "ScZnAl", "space_group": "P-6m2", "property": "electric field gradients and quadrupole couplings", "method": {"name": "r²SCAN", "program": "dft", "known_error": "In our tests on 74 crystals, 83 quadrupole couplings of various elements lay typically 10% from the measured ones, and within 25% four times in five, though small ones can be far off."}, "notes": ["The gradients are for atoms at rest. Vzz is the tensor's principal value of largest size. A coupling is the size of eQVzz/h, for the isotope's tabulated quadrupole moment Q (Stone, IAEA, INDC(NDS)-0833, 2021)."], "caution": "Some of these results are doubtful; see the notes after them.", "values": {"sites": {"Sc": {"Vzz_1e21_V_per_m2": -3.1, "asymmetry": 0.0, "isotope": "45Sc", "quadrupole_coupling_size_MHz": 16.5, "highest_NQR_line_MHz": 3.54}, "Zn": {"Vzz_1e21_V_per_m2": 5.96, "asymmetry": 0.0, "isotope": "67Zn", "quadrupole_coupling_size_MHz": 17.6, "highest_NQR_line_MHz": 5.28}, "Al": {"Vzz_1e21_V_per_m2": 2.23, "asymmetry": 0.0, "Vzz_axis": "along c", "isotope": "27Al", "quadrupole_coupling_size_MHz": 7.89, "highest_NQR_line_MHz": 2.37}}}, "structure": {"cell": {"a": 4.358, "c": 3.221}, "sites": [["Sc", "1a", 0, 0, 0], ["Zn", "1d", "1/3", "2/3", 0.5], ["Al", "1f", "2/3", "1/3", 0.5]], "relaxed_in": "r²SCAN", "starting_structure": "a calculated one from the Open Quantum Materials Database"}, "ground_state": {"method": "r²SCAN", "program": "dft", "energy_above_hull_meV_per_atom": 0, "magnetic_order": "none"}, "notes_on_the_results": {"notes": ["By Löwdin's projections, Al's p orbital along the axis of Vzz holds 0.85 electrons, and the two across it 1.07 each on average. These counts move charge from anions to cations, so they compare only between sites with like neighbours, and to about 0.03 electron. In our tests such counts followed large changes of a gradient, but not always those of about 10%.", "At Sc and Zn, a coarser mesh of k-points may change the gradient by up to a quarter, or by 0.04 × 10²¹ V/m² where it is small."]}, "run_times": {"this_property": ["r²SCAN single point with electric field gradients (3 atoms, 23,660 k-points): 13 s on 16 vCPUs (AMD EPYC).", "r²SCAN single point with electric field gradients (3 atoms, 9,025 k-points): 24 s on 4 vCPUs (AMD EPYC).", "r²SCAN single point (3 atoms, 4,725 k-points): 15 s on 4 vCPUs (AMD EPYC).", "Together these used 6.1 vCPU-minutes."]}}